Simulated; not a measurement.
{"step": "cyclo[CH2CH2CH2CH2CH2CH2CH2CH2]* → cyclo[CH2CH2CH2CH2CH2CH2CH2CH]* + H*", "face": "Rh(100)", "about": "Part of a network of reactions for the thermal atomic layer deposition of Rh on itself. The slab was cut from the crystal at rev-vdW-DF2's lattice (a = 3.811 Å), and is 7.6 Å thick, with its lowest 60% of atoms held. In rev-vdW-DF2 its surface energy is 14% above that of the lowest face that was tried, (111). In rev-vdW-DF2's tests of this slab with Cl, CO and an adatom, a finer k-mesh than the energies' moved an energy of adsorption by up to 0.01 eV (0.6%), a wider cell (where the site was the same) by 0.007 eV (0.4%), and more held layers by 0.02 eV (1.1%), where the percentages are of those energies' mean size.", "method": "Plane-wave PAW DFT in our DFT code. rev-vdW-DF2 made the structures and vibrations, from starts that learned potentials proposed, and r²SCAN+rVV10, optB88-vdW and RPBE are single points on those structures. optB88-vdW is close kin to rev-vdW-DF2, so their agreement shows little, and RPBE has no dispersion, so it binds large fragments too weakly. A star marks what is adsorbed. Each fragment is alone in its cell on a clean face, where a film that grows is crowded and rough. Energies are electronic, with no zero-point energy unless they say so. The slab is Rh80, with its lowest 48 atoms held, in a cell of 1.16 nm² by 25 Å, with a dipole correction. Its k-mesh is 2×2 shifted for structures and 3×3 for energies, which are extrapolated from a Gaussian smearing of 0.2 eV. Each energy had a search for lower electronic states. rev-vdW-DF2's also tested for a magnet, and the other methods have spin only where it found one. Wavenumbers are with the slab held still, so by the reduced mass the stretch of a bond to one of its atoms is too low, by up to about half where that atom is much the lighter. Reactants and products are each at their lowest found, and apart, from runs that aren't among those timed here. Free molecules and solids were relaxed in rev-vdW-DF2 too, in cells and meshes of their own, and each method has one cutoff for them and the slab. Atoms count as bonded within 1.22 times the sum of their covalent radii plus 0.1 Å, and hollows of different stacking aren't told apart.", "search": "The learned potential PET-MAD began 18 scans and 40 guesses with the bonds half made, and refined the lowest, which it also tried at 24 other places. Another learned potential climbed from 32 copies of the lowest tops. DFT tried 4 of the lowest paths, and a lower one may exist. Moves between sites and conformers are taken to be faster than the step. One calculator jumped between all these structures, which is the likely cause of any warning on its trajectory's energy.", "known_errors": ["Against 15 barriers of small molecules on Ru, Rh, Ir and NiAl, derived from measurements (three are those of functionals that match molecular beams, one of them RPBE), the mean absolute error was 0.41 eV (46% of the mean size) in rev-vdW-DF2, 0.50 (55%) in r²SCAN+rVV10, 0.35 (39%) in optB88-vdW and 0.16 (18%) in RPBE. On average rev-vdW-DF2 put the 7 from the gas 0.56 eV (77%) too low, the 5 splittings on the surface 0.29 eV (31%) too low and the 3 recombinations 0.28 eV (22%) too high. In rev-vdW-DF2, 29 differences between them of over 0.2 eV (0.87 on average) were 58% off, and 86% had the right sign. So rev-vdW-DF2 missed our pass mark (0.2 eV and 25%, with differences under 50% off and 85% right in sign). RPBE met it. Trends between faces are barely tested. No measured case had a halogen, a precursor or a large ligand, or was on Mo or a silicide.", "A random 162 steps were searched again on PET-MAD alone, about three times as hard and from another seed. In rev-vdW-DF2 its top was over 0.1 eV lower (about 14% of a typical barrier) in 24, and that much higher in 11. Only 10 of the lower ones were converged saddles that lead to the products, and those were at most 0.5 eV lower.", "As a test of the program alone, VASP made r²SCAN+rVV10 single points on the same structures for 1099 steps of smaller fragments without spin. Its barriers differed from our DFT code's by a mean 0.004 eV (0.6% of their mean size), and by at most 0.03."], "outcome": "The top is a saddle that was converged on DFT's forces, with a negative curvature along its mode. DFT relaxations from its two sides gave the structures before and after it. Those could stop at 0.05 eV/Å, so either may be a shelf and no true minimum.", "top_above_the_reactants_eV": {"rev-vdW-DF2": 0.46, "r²SCAN+rVV10": 0.45, "optB88-vdW": 0.56, "RPBE": 0.73, "range": "0.28 eV, 51% of their mean size (0.11 eV without RPBE)"}, "top_above_the_free_molecule_eV": {"rev-vdW-DF2": -0.4, "r²SCAN+rVV10": -0.71, "optB88-vdW": -0.43, "RPBE": 1.21, "range": "1.92 eV, 279% of their mean size (0.31 eV without RPBE)", "signs": "differ, but only by RPBE's"}, "reaction_energy_eV": {"rev-vdW-DF2": -0.03, "r²SCAN+rVV10": -0.12, "optB88-vdW": 0.07, "RPBE": 0.22, "range": "0.34 eV, 309% of their mean size (0.19 eV without RPBE)", "signs": "differ"}, "rates": {"about": "By transition-state theory, at kT/h over the highest in free energy of the top and the two sides, with no tunnelling, diffusion or count of equivalent paths. Where two fragments meet, a constant is per site, and is to be multiplied by both coverages. The adsorbate's atoms vibrate harmonically on a rigid slab, with imaginary modes and those under 50 cm⁻¹ raised to that, which understates the entropy of what is loosely bound.", "°C": [200, 300, 400], "forward": {"rev-vdW-DF2_zero_point_change_to_the_top_eV": -0.2, "rev-vdW-DF2_prefactor_over_the_top_at_300_°C_per_s": "3.2e+12", "log10_rate_constant_per_s": {"rev-vdW-DF2": [9.6, 10.1, 10.6], "r²SCAN+rVV10": [9.7, 10.3, 10.7], "optB88-vdW": [8.6, 9.3, 9.9], "RPBE": [6.7, 7.8, 8.6], "range": [3.0, 2.5, 2.1], "range_without_RPBE": [1.1, 1.0, 0.8]}}, "backward": {"rev-vdW-DF2_zero_point_change_to_the_top_eV": -0.01, "rev-vdW-DF2_prefactor_over_the_top_at_300_°C_per_s": "1.1e+13", "log10_rate_constant_per_s": {"rev-vdW-DF2": [7.8, 8.8, 9.5], "r²SCAN+rVV10": [7.1, 8.2, 8.9], "optB88-vdW": [8.0, 8.9, 9.5], "RPBE": [7.7, 8.6, 9.3], "range": [0.9, 0.7, 0.6], "range_without_RPBE": [0.9, 0.7, 0.6]}}, "from_the_gas": {"about": "Of an ideal gas that is trapped at every collision, and then either leaves or takes this step, on 15 sites a nm².", "collisions_per_site_and_s_at_10_Pa": [7600.0, 6900.0, 6400.0], "log10_chance_per_collision": {"rev-vdW-DF2": [0.0, 0.0, -0.1], "r²SCAN+rVV10": [0.0, 0.0, 0.0], "optB88-vdW": [0.0, 0.0, 0.0], "RPBE": [-14.7, -12.7, -11.3], "range": [14.7, 12.7, 11.3], "range_without_RPBE": [0.0, 0.0, 0.1]}}}, "in_rev-vdW-DF2": {"apart": {"cyclo[CH2CH2CH2CH2CH2CH2CH2CH2]*": "no bond to the slab", "cyclo[CH2CH2CH2CH2CH2CH2CH2CH]*": "C to 1 Rh; H to 1 Rh", "H*": "H to 2 Rh"}, "along_the_path": {"before": {"eV_against_the_top_on_the_structures_mesh": -0.44, "parting_C19–H21_Å": 1.15, "bonded": "no bond to the slab"}, "top": {"eV_against_the_top_on_the_structures_mesh": 0.0, "parting_C19–H21_Å": 1.63, "bonded": "C to 1 Rh; H to 2 Rh"}, "after": {"eV_against_the_top_on_the_structures_mesh": -0.24, "parting_C19–H21_Å": 2.6, "bonded": "C to 1 Rh; H to 1 Rh; H to 2 Rh"}}, "at_the_top": {"bonds_to_the_slab_Å": {"C19–Rh(s)": [2.24], "H21–Rh(s)": [1.69, 1.89]}, "own_bonds_Å": {"C1–C4": 1.53, "C4–C7": 1.53, "C7–C10": 1.53, "C10–C13": 1.53, "C13–C16": 1.53, "C16–C19": 1.53, "C1–C22": 1.53, "C19–C22": 1.53}, "bader_charge_e": -0.02, "bader_charges_e": {"C1": 0.03, "C4": 0.05, "C7": 0.03, "C10": 0.05, "C13": 0.03, "C16": 0.04, "C19": -0.11, "C22": 0.04}, "work_function_eV": {"clean": 5.37, "with_it": 4.47}, "d_band_centre_of_the_bonded_atoms_when_clean_eV": -1.69, "largest_move_of_a_slab_atom_Å": 0.12, "wavenumbers_cm-1": "580i 42 52 58 70 77 134 171 202 289 313 314 332 385 427 445 582 609 662 755 762 769 811 826 871 901 937 983 984 1009 1065 1079 1090 1103 1131 1162 1209 1214 1251 1252 1261 1269 1293 1310 1325 1343 1348 1349 1356 1359 1362 1376 1386 1406 1419 1430 1524 2603 2607 2758 2812 2840 2844 2874 2879 2896 2901 2940 2945 2950 2956 2963", "structure_Å": "C1 0.00 0.00 3.06; H2 0.01 -0.40 2.01; H3 1.06 0.11 3.34; C4 -0.60 -1.08 3.97; H5 -0.72 -0.67 4.99; H6 0.16 -1.87 4.05; C7 -1.91 -1.74 3.53; H8 -1.91 -2.77 3.92; H9 -1.91 -1.86 2.42; C10 -3.23 -1.08 3.96; H11 -3.11 -0.68 4.99; H12 -3.99 -1.88 4.04; C13 -3.84 -0.01 3.06; H14 -4.90 0.10 3.34; H15 -3.85 -0.41 2.01; C16 -3.25 1.40 3.05; H17 -3.16 1.75 4.10; H18 -4.01 2.06 2.58; C19 -1.92 1.74 2.36; H20 -1.93 2.84 2.21; H21 -1.92 0.56 1.23; C22 -0.60 1.41 3.05; H23 0.16 2.07 2.58; H24 -0.69 1.76 4.10; Rh(s) -1.92 1.84 0.12; Rh(s) -1.92 -0.89 0.01"}}, "notes": ["In RPBE the reactant lies above the free molecule at this structure, so that method's rates here mean little.", "No barrier was sought between the gas and its adsorbed state."], "run_times": ["a search for a fragment's poses with the learned potential PET-MAD (104 atoms): 1,079 s on 16 vCPUs (AMD EPYC).", "a search for a step's saddles with the learned potential PET-MAD (104 atoms): 1,351 s on 16 vCPUs (Intel Xeon).", "rev-vdW-DF2 search for a saddle and its ends in our DFT code, with the learned potential PET-MAD choosing the steps, 2 runs (104 atoms): 728 to 1,021 s each on 16 vCPUs (AMD EPYC).", "rev-vdW-DF2 relaxation of a slab in our DFT code (80 atoms): 67 s on 16 vCPUs (Intel Xeon).", "rev-vdW-DF2 single point on a slab in our DFT code, with a search for lower electronic states, 3 runs (80 to 104 atoms): 36 to 509 s each on 16 vCPUs (AMD EPYC).", "r²SCAN+rVV10 single point on a slab in our DFT code, with a search for lower electronic states, 2 runs (80 to 104 atoms): 157 to 302 s each on 16 vCPUs (AMD EPYC, Intel Xeon).", "optB88-vdW single point on a slab in our DFT code, with a search for lower electronic states, 2 runs (80 to 104 atoms): 114 to 129 s each on 16 vCPUs (Intel Xeon).", "RPBE single point on a slab in our DFT code, with a search for lower electronic states, 2 runs (80 to 104 atoms): 83 to 153 s each on 16 vCPUs (AMD EPYC, Intel Xeon).", "searches for saddles and their ends with a learned potential, and not DFT (104 atoms): 10 s on one shared H100.", "rev-vdW-DF2 force constants of an adsorbate by finite differences in our DFT code, 4 runs (104 atoms): 813 to 1,495 s each on 16 vCPUs (AMD EPYC, Intel Xeon)."]}